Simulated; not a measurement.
{"formula": "La2CoPdN", "space_group": "P4/mmm", "property": "magnetocrystalline anisotropy and orbital moments", "method": {"name": "r²SCAN with spin–orbit coupling, in the projected form, by second variation, summed by tetrahedra", "program": "dft", "known_error": "On 20 ferromagnetic metals in our tests, given their measured structures and orders, it had the measured easy direction for 16 and the anisotropy constant within a factor of two for 10, but another order can reverse its sign. r²SCAN has no unique form for spins that can tilt. On 60 random magnets with small cells, in the DFT code but with smearing, older PAW data and coarser k-meshes, the spin–orbit part in its multicollinear form, which we trust less, differed from the projected form's by a median of 21%, and had the other sign for 6. In the projected form, second variation came within 10% of self-consistent runs for 56 of the 58 of those that had both."}, "notes": ["The anisotropy is for 0 K, and includes the dipolar energy. We haven't tested the orbital moments against measurements.", "The remaining notes are on the crystal's structure and ground state.", "r²SCAN can give a metal moments that are too large, or that the real one lacks, and can choose the wrong order.", "r²SCAN puts the magnetic metals Cr, Fe and Co too low in energy beside many of their compounds, so this crystal's energy above the hull may be too high."], "structure": {"cell": {"a": 5.211, "c": 3.652}, "sites": [["La", "2e", 0, 0.5, 0.5], ["Co", "1a", 0, 0, 0], ["Pd", "1c", 0.5, 0.5, 0], ["N", "1b", 0, 0, 0.5]], "relaxed_in": "r²SCAN", "starting_structure": "a calculated one from the Alexandria database"}, "values": {"anisotropy_constant_MJ_per_m3": 0.14, "anisotropy_energy_meV_per_magnetic_atom": 0.088, "easy_axis": "c", "hard_axis": "b", "direction_is_clear_of_the_k_point_error": true, "orbital_moments_μB": {"spins along c": {"La": -0.003, "Co": 0.081, "N": -0.002}, "spins along a": {"La": -0.001, "Co": 0.065, "N": 0.002}}}, "ground_state": {"method": "r²SCAN", "program": "dft", "energy_above_hull_meV_per_atom": 106, "magnetic_order": "antiferromagnetic"}, "notes_on_the_results": {"notes": ["In the calculated order, spins are parallel out to 3.65 Å, and opposed in half of the Co–Co pairs at 5.21 Å and in half at 6.36 Å. The real crystal's pattern can be another.", "Spin–orbit coupling is added to the collinear state by second variation. In r²SCAN the spin moments within atomic spheres are La ±0.04 and 0.00; Co ±1.41; N ±0.14 μB.", "The easiest direction is c. Spins along a cost 0.088 meV per magnetic atom more, and along b, the hardest, 0.099. The barrier between the first two is K = 0.142 MJ/m³, to within about 0.009 from the k-points and how they are summed. The order has less symmetry than the crystal, and this is for the domain whose spins are reversed by the shortest step along b and kept by that along a.", "In meV per magnetic atom, the energy along a less that along c is made of +0.068 from spin–orbit coupling in second variation with smearing, +0.002 from removing the smearing and +0.018 from the dipolar fields between the atoms (without a sample's shape). Half the change in each element's spin–orbit energy is La −0.041, Co +0.110, Pd +0.006, N −0.016. That splits what two elements cause together equally between them, and would add up to the first part if second order were exact.", "Orbital moments are means over a site's atoms, projected on orthogonalised (Löwdin) atomic orbitals, in second variation, and positive where parallel to the atom's spin.", "The dipolar part is summed over the spin density of the run without spin–orbit coupling. It leaves out each atom's field on itself, taking an atom to be all the points that lie nearest to it. With touching spheres as the atoms, it would be +0.017 meV per magnetic atom, in place of +0.018.", "In its projected form, r²SCAN sees the spin density only along the direction that is being tested, so a tilt of the spins away from that direction has no exchange field.", "The finest k-mesh has 1,728 points. The directions' energies are summed on it by tetrahedra, which have no smearing but converge more slowly with the k-mesh. The density, the spin and orbital moments and the elements' shares have a Gaussian smearing of 0.1 eV. The PAW data and the cutoff, of 561 eV, are the defaults of the DFT code."]}, "run_times": {"this_property": ["r²SCAN single point (10 atoms, 216 k-points, spin-polarised): 87 s on 4 vCPUs (Intel Xeon).", "NumPy and SciPy, dipolar sum over the spin density: 14 s on 4 vCPUs (Intel Xeon).", "r²SCAN single point with force-theorem magnetic anisotropy, continued from the converged state (10 atoms, 216 k-points, 1,728-point k-mesh for the non-self-consistent bands, spin-polarised): 14 min on 4 vCPUs (Intel Xeon).", "Together these used 65 vCPU-minutes."]}}